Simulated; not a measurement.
{"formula": "Mn2CoGaC", "space_group": "P4/mmm", "property": "optical response and colour of a metal", "method": {"name": "r²SCAN", "program": "dft", "known_error": "In our tests on 21 metals, its reflectance near 633 nm missed the measured one by 4 percentage points in the median, but by 19 to 28 in copper, TiN and AuAl₂, and in an earlier test by 38 in VN."}, "notes": ["The spectrum is that of independent particles, without local fields or spin–orbit coupling. The free electrons' damping isn't calculated, but taken as 0.1 eV. The transitions between bands are smeared by 0.1 eV, and their lifetimes, which would smooth peaks and dips, are left out.", "A reflectance is a flat surface's at normal incidence, and the colour is that of its mirror reflection in daylight. They and ε are means over polarisations. The film is free-standing and has that mean ε, and the sunlight is AM1.5G. The sphere is far smaller than the wavelength, and a value for a range is a mean over photon energy. The dip is the lowest clear local minimum from 390 to 750 nm, and its place is only rough.", "These are the figures of the magnetic order that is given, and can change much with that order. The plasma energy and colour can be far off if the moments are false.", "The lowest plasmon is taken as the first energy at which ε₁ rises through zero with an ε₂ under 2, or under 5 if that zero is sharp. The strongest peak of energy loss can lie far higher. Over 8 eV ε₁ often grazes zero, so the plasmon can be many eV wide, and another zero could have counted. Its energy hasn't been tested against measurement.", "The remaining notes are on the crystal's structure and ground state.", "r²SCAN puts the magnetic metals Cr, Fe and Co too low in energy beside many of their compounds, so one that has been made can seem unstable, most of all where that element is among its competing phases.", "r²SCAN can give a metal moments that are too large, or that the real one lacks, and can choose the wrong order."], "caution": "The crystal's structure or ground state is in some doubt; see the notes after the results.", "values": {"unscreened_plasma_energy_of_free_electrons_eV": 4.01, "least_unscreened_plasma_energy_over_polarisations_eV": 3.69, "polarisation_of_plasmon_and_onset": "across c", "lowest_plasmon_eV": 16.5, "interband_onset_eV": null, "reflectance_percent": {"450 nm": 40, "550 nm": 37, "633 nm": 45, "650 nm": 46}, "permittivity_at_633_nm": {"ε1": 0.0, "ε2": 12}, "dip_in_reflectance": {"wavelength_nm": 510, "reflectance_percent": 35}, "interband_ε2": {"0.5 eV": 41, "0.75 eV": 41, "1 eV": 31, "1.25 eV": 19, "1.5 eV": 17, "2 eV": 11, "3 eV": 13, "5 eV": 11}, "plasmonic_quality_−ε1/ε2_at_633_nm": 0.0, "colour_CIELAB": {"L*": 68, "a*": 7, "b*": -1, "C*": 7}, "sunlight_absorbed_by_an_opaque_piece_percent": 48, "daylight_through_a_10_nm_film_percent": 41, "width_of_hyperbolic_range_eV": 0.0, "absorption_of_a_small_sphere_in_water_um2_per_um3": {"400 to 700 nm": 15, "700 to 1350 nm": 7.4}, "mean_interband_ε2_from_800_to_2500_nm": 29}, "structure": {"cell": {"a": 3.96, "c": 3.76}, "sites": [["Mn", "2e", 0, 0.5, 0.5], ["Co", "1a", 0, 0, 0], ["Ga", "1c", 0.5, 0.5, 0], ["C", "1b", 0, 0, 0.5]], "relaxed_in": "r²SCAN", "starting_structure": "a calculated one from the Alexandria database"}, "ground_state": {"method": "r²SCAN", "program": "dft", "energy_above_hull_meV_per_atom": 138, "magnetic_order": "ferromagnetic", "kind_of_order_is_decided_in_this_method": false}, "notes_on_the_results": {"notes": ["The free electrons' plasma energy is 4.01 eV (4.2 across c and 3.7 along c). The plasmon is given for light polarised across c, where the crystal conducts best. That polarisation's ε₁ first rises through zero at 2.10 eV, but with an ε₂ of 11 that is too damped to count as a plasmon. The lowest zero that is sharp, or has little loss, is the plasmon at 16.50 eV.", "Up to 8 eV, the mean ε₂ of the transitions between bands has a local peak of 14 at 3.4 eV. For light polarised across c, the ε₂ of the transitions between bands is already over 1 at 0.3 eV, the lowest energy that is looked at, so no onset is given. A clear window, in which it stays under 1 just above the plasmon, is looked for only where the plasmon lies under 5 eV.", "At 633 nm, by axis, ε is −0.87 + 13i across c and 1.7 + 10i along c. Depending on the polarisation, it reflects 48% across c and 39% along c, a contrast of 9 points.", "Between 0.5 and 5 eV, a small sphere of it in water absorbs with its most prominent peak at 2.12 eV, where its cross-section for each volume is 18 μm² per μm³ and ε is 0.25 + 11i for the polarisation that absorbs most. By 5 eV that cross-section has risen further, to 40. The sphere's plasmon needs ε₁ near −3.5 and a small ε₂.", "From 1.76 eV to 2.09 eV, ε₁ is negative for one polarisation and positive for another, and that is the widest of several such stretches. But to count as hyperbolic it has to be larger in size than ε₂ in both, and no such range is 0.05 eV wide. Within that stretch it comes nearest at 1.86 eV, where ε is −1.4 + 14i across c and 1.1 + 11i along c.", "The remaining notes are on the crystal's structure and ground state.", "The magnetic order is undecided, since the lowest states are too close to rank with confidence."]}, "run_times": {"this_property": ["r²SCAN single point with independent-particle optics (5 atoms, 1,568 k-points, 392-point k-mesh for the optics, 71 bands, k·p interpolation between the k-points, spin-polarised): 70 s on 4 vCPUs (AMD EPYC)."]}}